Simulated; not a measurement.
{"formula": "NaLiO", "space_group": "P4/nmm", "property": "orbital make-up of the electronic states", "method": {"name": "r²SCAN, with Löwdin's projections of the states", "program": "our DFT code", "known_error": "In our tests on 61 crystals, our DFT code and VASP agreed within 0.05 eV on a centre and 1 point on a share nine times in ten, but another choice of orbitals often changes a share by 10 to 60% of itself, and typically moves a centre by 0.1 eV, or by 0.3 for an early metal's d and 0.7 for a metal's p."}, "notes": ["Our DFT code projects the states on free atoms' orbitals, made orthogonal by Löwdin's method, and our own script averages over energy, so counts and shares are approximate.", "A shell's centre is the mean energy of the middle 80% of its filled states, over all its element's atoms, and its marks are the means around their 10% and 90% points. Its count includes its share of the bonds, so a formally empty shell has one too.", "What a shell has below the lowest energy that is counted, as in the 2s bands of N, O and F, is left out, so its count can be short.", "Energies are from the valence-band top, and states are counted down to −12 eV. A shell may have gaps between its marks, so its centre is a mean and needn't be a level. Weight in a distant band can pull a mark far out, and the centre too.", "The shares of the highest filled and the lowest empty state are means over any states that are degenerate with them. Those within 0.3 eV can differ, since a flatter band nearby can outweigh that state.", "The remaining notes are on the crystal's structure and ground state.", "The gap in r²SCAN is typically 20 to 30% too narrow, by our tests."], "caution": "Some of these results are doubtful; see the notes after them.", "values": {"filled_shells": {"O 2p": {"electrons_per_atom": 5.5, "centre_eV": -1.01, "lower_mark_eV": -2.0, "upper_mark_eV": -0.3}}, "shares_within_0.3_eV_of_the_valence_band_top_percent": {"O 2p": 97, "the rest": 3}, "shares_within_0.3_eV_of_the_conduction_band_bottom_percent": {"O 2p": 8, "the rest": 92}, "shares_of_the_highest_filled_state_percent": {"O 2p": 98, "the rest": 2}, "shares_of_the_lowest_empty_state_percent": {"O 2p": 4, "the rest": 96}}, "structure": {"origin_choice": 2, "cell": {"a": 3.347, "c": 5.306}, "sites": [["Na", "2c", 0.25, 0.25, 0.3562], ["Li", "2a", 0.75, 0.25, 0], ["O", "2c", 0.25, 0.25, 0.8001]], "relaxed_in": "r²SCAN", "starting_structure": "a calculated one from the Open Quantum Materials Database"}, "ground_state": {"method": "r²SCAN", "program": "our DFT code", "energy_above_hull_meV_per_atom": 8, "magnetic_order": "none"}, "notes_on_the_results": {"notes": ["The rest of the states lies in shells that aren't named, such as most elements' outer s, or in no orbital, as between the atoms. At the conduction-band bottom it is so large that the named shells are a poor description. Most metals' empty p shells aren't projected on, so their neighbours' counts and shares take in part of that weight."]}, "run_times": {"this_property": ["Our DFT code, r²SCAN single point with density of states (6 atoms, 320 k-points, 3,179-point k-mesh for the density of states): 13 s on 4 vCPUs (Intel Xeon)."]}}